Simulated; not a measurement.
{"formula": "C34H32N2O4", "space_group": "P-1", "property": "refractive index and optical absorption", "method": {"name": "r²SCAN+rVV10 by independent particles, moved to HSE06's gap, without excitons, local fields, phonons or spin–orbit coupling", "program": "dft", "known_error": "In our tests on three crystals of molecules or rare-gas atoms the refractive index was 6 to 9% too high, partly because their relaxed cells are denser than the measured ones."}, "notes": ["Local fields, which are strong in a molecule or a molecular ion, would lower the index most along its bonds, and can halve the birefringence, though they hardly changed a carbonate's.", "The onsets rest on HSE06's gap, which is too narrow in such crystals, and leave out excitons, which lower a real edge and so take back much of that error, or reverse it. In our two tests, that gap lay 0.3 and 0.4 eV above the measured edge of absorption.", "Coordinates of k are in the reciprocal axes of the conventional cell."], "caution": "The crystal's structure or ground state is in some doubt; see the notes after the results.", "values": {"refractive_index_at_long_wavelengths": 1.92, "electronic_permittivity": 3.68, "refractive_index_at_589_nm": 2.07, "refractive_index_at_589_nm_by_polarisation": {"at 19° from a": 1.62, "at 52° from b": 2.14, "at 40° from c": 2.38}, "birefringence_at_long_wavelengths": 0.595, "birefringence_at_589_nm": 0.765, "abbe_number": null, "onset_of_direct_absorption_at_1_per_μm_eV": 2.54, "onset_above_band_gap_eV": 0.0, "onset_of_direct_absorption_at_10_per_μm_eV": 2.58, "direct_absorption_at_589_nm_per_μm": 0, "efficiency_of_an_ideal_solar_cell_0.5_μm_thick_by_direct_absorption_percent": 10.3}, "structure": {"cell": {"a": 7.09, "b": 8.676, "c": 11.644, "alpha": 71.6, "beta": 79.74, "gamma": 69.32}, "sites": [["C", "2i", 0.0184, 0.4296, 0.1617], ["C", "2i", 0.0248, 0.695, 0.6186], ["C", "2i", 0.0663, 0.5468, 0.7222], ["C", "2i", 0.0998, 0.144, 0.3639], ["C", "2i", 0.1098, 0.6786, 0.504], ["C", "2i", 0.1341, 0.2713, 0.1485], ["C", "2i", 0.1764, 0.1261, 0.2508], ["C", "2i", 0.192, 0.3875, 0.706], ["C", "2i", 0.2399, 0.5227, 0.4877], ["C", "2i", 0.2377, 0.232, 0.8139], ["C", "2i", 0.2822, 0.3733, 0.5904], ["C", "2i", 0.3353, 0.5089, 0.3716], ["C", "2i", 0.3541, 0.7431, 0.9573], ["C", "2i", 0.4143, 0.2161, 0.5697], ["C", "2i", 0.4652, 0.3563, 0.3564], ["C", "2i", 0.4588, 0.5659, 0.0361], ["C", "2i", 0.503, 0.2086, 0.4564], ["H", "2i", 0.009, 0.4597, 0.9168], ["H", "2i", 0.0765, 0.7901, 0.4258], ["H", "2i", 0.1335, 0.0345, 0.443], ["H", "2i", 0.1957, 0.2556, 0.059], ["H", "2i", 0.1557, 0.8355, 0.0919], ["H", "2i", 0.2097, 0.9909, 0.9748], ["H", "2i", 0.2729, 0.0024, 0.2395], ["H", "2i", 0.228, 0.743, 0.9152], ["H", "2i", 0.305, 0.624, 0.296], ["H", "2i", 0.3506, 0.5272, 0.1096], ["H", "2i", 0.3848, 0.8645, 0.0775], ["H", "2i", 0.3952, 0.9121, 0.5574], ["H", "2i", 0.4184, 0.4287, 0.9214], ["H", "2i", 0.4472, 0.102, 0.6456], ["H", "2i", 0.4582, 0.791, 0.8857], ["H", "2i", 0.4583, 0.6529, 0.7315], ["O", "2i", 0.0931, 0.1776, 0.8699], ["O", "2i", 0.4163, 0.1629, 0.8437], ["N", "2i", 0.2709, 0.867, 0.0316]], "relaxed_in": "r²SCAN+rVV10", "starting_structure": "a measured one from the Crystallography Open Database"}, "ground_state": {"method": "r²SCAN+rVV10", "program": "dft", "energy_above_hull_meV_per_atom": 135, "magnetic_order": "none"}, "notes_on_the_results": {"notes": ["Every transition is moved up by 0.57 eV, which makes the least direct gap 2.54 eV, as in HSE06. That is also its band gap.", "The transition across r²SCAN+rVV10's least direct gap, at the zone-boundary point k = (0.5, 0, 0), is weak: its Kane energy 2|p|²/m is 0.41 eV, as a mean over polarisations. The first transition at that point whose mean Kane energy is 1 eV or more lies 1.49 eV higher. But absorption is strong just above that gap, so the transition across the least direct gap doesn't describe the edge.", "Some polarisation reaches 1 per μm at 2.54 eV, and each has done so by 3.92 eV. But they don't all reach it at once until 4.33 eV.", "Up to 10 eV, the mean ε₂, smoothed by 0.1 eV, has 7 peaks, of which the lowest in energy and the most prominent are 1.4 at 2.6 eV, 11 at 4.2 eV, 2.4 at 5.5 eV and 1.6 at 7.0 eV.", "The mean index rises by 0.4963 from 656 to 486 nm, for an Abbe number of 2.2, which doesn't count, since the crystal absorbs at or near those wavelengths.", "Sunlight (AM1.5G) offers 5.7 mA/cm² above the band gap of 2.54 eV, of which a film 500 nm thick on a mirror, with no reflection at its front, absorbs 5.0. With only the radiative loss of a perfect absorber with that gap, a film's efficiency would be 10.3%.", "The remaining notes are on the crystal's structure and ground state.", "In our tests on crystals of molecules, so narrow a gap in r²SCAN+rVV10 was typically 25 to 40% narrower than HSE06's, which may itself be too narrow."]}, "run_times": {"this_property": ["HSE06 single point with band energies (72 atoms, 18 k-points, bands at 6 k-points): 21 s on 32 vCPUs (AMD EPYC).", "r²SCAN+rVV10 single point with independent-particle optics (72 atoms, 30 k-points, 263 bands, k·p interpolation between the k-points): 79 s on 16 vCPUs (Intel Xeon).", "r²SCAN+rVV10 single point with independent-particle optics (72 atoms, 30 k-points, 1 k-point for the optics, 91 empty bands): 43 s on 16 vCPUs (Intel Xeon).", "Together these used 44 vCPU-minutes."]}}